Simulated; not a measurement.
{"formula": "Ba3SnO4", "space_group": "Pmn2_1", "property": "Seebeck coefficient against doping and temperature", "of": {"carriers": "holes"}, "method": {"name": "Boltzmann equation at a constant relaxation time, on r²SCAN's bands with spin–orbit coupling", "program": "The DFT code and BoltzTraP2 26.3.1", "known_error": "In our only tests with gaps over 1 eV in r²SCAN, on three oxides and TiCoSb, whose gaps reach 2.2 eV, it fell short of all 14 measured coefficients, typically by a third. Our checks add no k-points between the lines that a note describes, so a value can occasionally be off by several times what they show, above all where many bands cross near an edge, as in a supercell."}, "notes": ["Each mass is that of one parabolic band with as many holes and the same conductivity or Seebeck coefficient.", "The values without an axis are for grains of all orientations side by side.", "While one sign of carrier conducts, the coefficient depends on how the relaxation time changes with energy, and not on its length. The second set of values has scattering in proportion to the density of states, which in doped crystals missed measurements by more, nearly always falling short, and sometimes had the wrong sign.", "The highest power factor is sought among the dopings of 10¹⁷ to 10²¹ per cm³ that give the coefficient the carriers' own sign, and leave the Fermi level within 0.5 eV of the gap.", "Doping only moves the Fermi level in the static crystal's bands, which is crude at 10²¹ per cm³. Phonon drag and polarons are left out, and whether the crystal can be so doped or so heated isn't calculated.", "The remaining notes are on the crystal's structure and ground state.", "The gap in r²SCAN is typically 20 to 30% too narrow, by our tests."], "caution": "The crystal's structure or ground state is in some doubt; see the notes after the results.", "structure": {"cell": {"a": 10.451, "b": 5.561, "c": 5.574}, "sites": [["Ba", "2a", 0, 0.2431, 0], ["Ba", "4b", 0.2506, 0.7486, 0.0081], ["Sn", "2a", 0, 0.7514, 0.5087], ["O", "2a", 0, 0.1163, 0.4806], ["O", "2a", 0, 0.7357, 0.8742], ["O", "4b", 0.2491, 0.2394, 0.022]], "relaxed_in": "r²SCAN", "starting_structure": "a calculated one from the Alexandria database"}, "values": {"net_doping_per_cm3": [1e+18, 1e+19, 1e+20, 1e+21], "seebeck_coefficient_microvolt_per_K": {"300 K": [538, 341, 160, 52], "600 K": [638, 440, 249, 100], "900 K": [699, 501, 306, 135]}, "seebeck_coefficient_with_scattering_by_density_of_states_microvolt_per_K": {"300 K": [484, 288, 109, 16], "600 K": [571, 374, 183, 43], "900 K": [628, 430, 236, 76]}, "seebeck_coefficient_by_axis_microvolt_per_K": {"a": {"300 K": [534, 338, 155, 48], "600 K": [632, 435, 244, 105], "900 K": [700, 502, 308, 146]}, "b": {"300 K": [540, 344, 163, 55], "600 K": [643, 445, 254, 99], "900 K": [700, 502, 307, 130]}, "c": {"300 K": [540, 343, 162, 51], "600 K": [639, 442, 250, 95], "900 K": [696, 498, 303, 127]}}, "conductivity_over_relaxation_time_1e18_per_ohm_m_s": {"300 K": [0.029, 0.29, 2.8, 21], "600 K": [0.025, 0.25, 2.5, 20], "900 K": [0.022, 0.22, 2.1, 18]}, "conductivity_over_relaxation_time_by_axis_1e18_per_ohm_m_s": {"a": {"300 K": [0.032, 0.32, 3.0, 20], "600 K": [0.027, 0.27, 2.6, 20], "900 K": [0.023, 0.23, 2.2, 19]}, "b": {"300 K": [0.03, 0.3, 2.9, 24], "600 K": [0.027, 0.27, 2.7, 22], "900 K": [0.024, 0.24, 2.3, 20]}, "c": {"300 K": [0.025, 0.25, 2.4, 19], "600 K": [0.022, 0.22, 2.2, 17], "900 K": [0.019, 0.19, 1.9, 16]}}, "fermi_level_below_the_valence_band_top_eV": {"300 K": [-0.1, -0.03, 0.04, 0.21], "600 K": [-0.25, -0.13, 0.0, 0.19], "900 K": [-0.44, -0.26, -0.07, 0.16]}, "conductivity_mass_in_electron_masses": {"300 K": [0.97, 0.97, 1.0, 1.4], "600 K": [1.1, 1.1, 1.1, 1.4], "900 K": [1.3, 1.3, 1.3, 1.5]}, "seebeck_mass_in_electron_masses": {"300 K": [1.4, 1.4, 1.4, 1.7], "600 K": [1.5, 1.5, 1.6, 1.8], "900 K": [1.6, 1.6, 1.7, 1.8]}, "highest_power_factor_over_relaxation_time_1e10_W_per_m_K2_s": {"300 K": 7.3, "600 K": 20, "900 K": 34}, "doping_at_that_power_factor_per_cm3": {"300 K": 2e+20, "600 K": 5e+20, "900 K": 8e+20}, "seebeck_coefficient_at_that_power_factor_microvolt_per_K": {"300 K": 130, "600 K": 132, "900 K": 152}, "gap_of_these_bands_eV": 2.31}, "ground_state": {"method": "r²SCAN", "program": "dft", "energy_above_hull_meV_per_atom": 74, "magnetic_order": "none"}, "notes_on_the_results": {"notes": ["The bands have a gap of 2.31 eV, against a gap of 2.30 eV without spin–orbit coupling.", "Within 0.3 eV of their top, the valence bands have maxima at the zone-boundary point k = (0.5, 0.5, 0.5) (one valley, shared by 2 bands). Here k is in the reciprocal axes of the conventional cell. Valleys with a barrier of under 15 meV between them count as one. Where two bands cross, the interpolation can make the crossing look like a valley.", "The sums count the calculated bands' states within 1.2 eV of the band edges, with BoltzTraP2's limit on the Fermi function's argument (fd._FD_XMAX) set to 60. For the second set, our script finds the mean squared velocity at each energy in bins of 0.005 meV, on up to eight randomly shifted k-meshes.", "BoltzTraP2 interpolated the bands from 384 k-points that symmetry leaves distinct, and misses further points near the edges by about 1 meV. The crystal's lattice planes lie up to 10.5 Å apart, so each k-point near a band edge was put on a line of 12 across the zone, at right angles to those planes. As a check, the sums were repeated with lines of half as many, and with a Fourier series that is smoother from one line to the next, each time with other random shifts. That changes the given tables of Seebeck coefficients and conductivities by 1% or less, with a coefficient's size taken as at least 86 μV/K and at most 500.", "The remaining notes are on the crystal's structure and ground state.", "The crystal's relaxation moved far from the starting structure."]}, "run_times": {"this_property": ["r²SCAN+SOC single point with band energies, 3 runs (16 atoms, 36 k-points): from 13 s (bands at 4 k-points) to 76 s (bands at 133 k-points) on 16 vCPUs (AMD EPYC), summing to 2.0 min.", "r²SCAN+SOC single point with band energies, 2 runs (16 atoms, 36 k-points): 4.5 min (bands at 129 k-points) and 4.6 min (bands at 128 k-points) on 16 vCPUs (Intel Xeon).", "BoltzTraP2, band interpolation and Boltzmann transport, 3 runs (16 atoms, 20 bands): from 19 s to 26 s (both of those: 384 irreducible k-points) on 4 vCPUs (AMD EPYC), summing to 68 s.", "BoltzTraP2, band interpolation and search for valleys (16 atoms, 20 bands, 133 irreducible k-points): 2 s on 4 vCPUs (Intel Xeon).", "Together these used 3.0 vCPU-hours."]}}